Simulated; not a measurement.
{"formula": "SrZr0.25Sn0.75O3", "space_group": "I4/mcm", "property": "random alloy", "of": {"alloy": "SrZr1-xSnxO3", "x": 0.75}, "method": {"name": "r²SCAN on a special quasirandom cell of 120 atoms, at 0 K and without the entropy of mixing; the gap is HSE06's without spin–orbit coupling, self-consistent on one k-point, plus what a dense mesh adds in the end members, and with degenerate band edges averaged", "program": "The DFT code, and icet 4.0 for the arrangement", "known_error": "We have no test on such alloys, and in our tests on seven alloys with a gap and no moments, whose interaction parameters were between 0 and 0.25 eV, those lay 0.03 eV from measured or fitted values on average, usually above."}, "notes": ["In our tests two codes' mixing energies differed by up to 1.3 meV per atom, which here would be 0.03 eV in the interaction parameter.", "The distances are means over each shared site's 6 nearest atoms in the structure that is given, and leave out any bond that the cell has formed since."], "caution": "Some of these results are doubtful; see the notes after them.", "values": {"band_gap_eV": null, "end_members_gaps_in_this_structure_eV": {"SrZrO3": 5.22, "SrSnO3": 3.49}, "mixing_energy_meV_per_atom": -10.6, "interaction_parameter_eV_per_shared_site": -0.284, "formation_energy_eV_per_atom": -2.762, "density_g_per_cm3": 6.12, "volume_Å3_per_atom": 13.43, "volume_above_vegards_law_percent": 0.2, "mean_lengths_of_the_given_structures_bonds_Å": {"Zr–O": 2.08, "Sn–O": 2.06}}, "structure": {"cell": {"a": 5.742, "c": 8.15}, "sites": [["Sr", "4b", 0, 0.5, 0.25], [{"Zr": 0.25, "Sn": 0.75}, "4c", 0, 0, 0], ["O", "4a", 0, 0, 0.25], ["O", "8h", 0.2118, 0.7118, 0]], "relaxed_in": "r²SCAN", "starting_structure": "one between the relaxed SrZrO3 and SrSnO3, both begun in the structure of SrZrO3, which is a calculated one from the Materials Project"}, "ground_state": {"method": "r²SCAN", "program": "dft", "energy_above_hull_meV_per_atom": 4}, "notes_on_the_results": {"notes": ["The cell didn't keep the structure that is given, since the atoms of one kind of site moved 0.32 Å together, so its values are those of a distorted form.", "Its gap in HSE06 has no value. Taken as they stand, this cell's levels give 4.31 eV, but that is 0.4 eV above the line between the end members' gaps, which may come from a distortion that they weren't free to make, or from so small a cell's lack of the clusters that would narrow it.", "By a learned potential, SrZrO3 would distort in this structure and gain 6 meV per atom. Its energy and volume leave that out, while the alloy's cell was free to distort, so the mixing energy may be too low, and the departure from Vegard's law may be the distortion's.", "By a learned potential, SrSnO3 would distort in this structure and gain 4 meV per atom. Its energy and volume leave that out, while the alloy's cell was free to distort, so the mixing energy may be too low, and the departure from Vegard's law may be the distortion's.", "Among measured and predicted phases the hull is of SrSnO3 (Pnma) and Sr2ZrSnO6 (P2_1/c), and lies 15 meV per atom below the end members in this structure, from which the mixing energy is taken.", "The structure is the supercell's average, in SrZrO3's symmetry, and the atoms lie up to 0.38 Å from its sites. A learned potential took the relaxation's first steps, and DFT finished it.", "The formation energy is relative to fcc Sr (ferromagnetic in r²SCAN, unlike the real metal; the moments lower that metal by about 8 meV per Sr atom), grey Sn, ω-Zr (lower in r²SCAN than its usual form) and O₂ molecules."]}, "run_times": {"this_property": ["r²SCAN single point, 2 runs (10 atoms): 7 s (75 k-points, spin-polarised) and 7 s (7×7×7 k-mesh) on 4 vCPUs (AMD EPYC).", "r²SCAN relaxation (10 atoms, 75 k-points, 5 steps): 8 s on 4 vCPUs (AMD EPYC).", "r²SCAN single point with band energies, 3 runs (10 atoms, 75 k-points): from 4 s (bands at 6 k-points) to 9 s (bands at 60 k-points) on 4 vCPUs (AMD EPYC), summing to 20 s.", "The learned potential PET-MAD, first guess at the structure, which DFT may not use (10 atoms): 16 s on 4 vCPUs (AMD EPYC).", "r²SCAN single point, 4 runs (10 atoms): from 6 s to 10 s (both of those: 96 k-points) on 4 vCPUs (Intel Xeon), summing to 31 s.", "r²SCAN relaxation (10 atoms, 75 k-points, 5 steps): 7 s on 4 vCPUs (Intel Xeon).", "r²SCAN relaxation (120 atoms, 2×2×2 k-mesh, 5 steps): 2.4 min on 16 vCPUs (Intel Xeon).", "r²SCAN single point with band energies, 4 runs (10 atoms): from 6 s (75 k-points, bands at 24 k-points) to 8 s (75 k-points, bands at 64 k-points) on 4 vCPUs (Intel Xeon), summing to 26 s.", "r²SCAN single point with band energies (120 atoms, 1 k-point, bands at 11 k-points): 92 s on 16 vCPUs (Intel Xeon).", "The learned potential PET-MAD, relaxations of the shaken end members, with the choice of their supercell (120 atoms): 5.2 min on 4 vCPUs (AMD EPYC).", "HSE06 single point with band energies, 4 runs (10 atoms, bands at 4 k-points): from 12 s (75 k-points) to 20 s (12 k-points) on 16 vCPUs (Intel Xeon), summing to 63 s.", "icet and the learned potential PET-MAD, search for a special quasirandom structure, and its relaxation to start DFT from (120 atoms): 2.3 min on 4 vCPUs (AMD EPYC).", "r²SCAN+SOC single point with band energies, 2 runs (10 atoms, 12 k-points, bands at 4 k-points): 12 to 13 s each on 4 vCPUs (Intel Xeon).", "HSE06 single point with unfolded bands (120 atoms, 1 k-point, bands at 4 k-points): 2.2 h on 16 vCPUs (Intel Xeon).", "Together these used 37 vCPU-hours.", "Its runs, timed or not, include those on its pure end members."]}}